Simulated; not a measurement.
{"formula": "Ti2Pd6Au", "space_group": "C2/m", "property": "relaxed structure and formation energy", "method": {"name": "r²SCAN", "program": "dft", "known_error": "On alloys and other crystals with few anions or none in our tests, it missed measured formation enthalpies by 0.05 eV per atom and volumes by 1.5% on average. Its competing phases and elements may have used any of our builds. Put on one zero, their energies agreed within 0.13 meV per atom in nine of ten, but about one magnetic run in fifty ended in another state."}, "notes": ["A learned potential took the relaxation's first steps, and DFT finished it. No distortion of lower symmetry was looked for, except any that an order of spins or orbitals brings, so the crystal may be unstable against one.", "The values with spin–orbit coupling rest on a further run, with no atom moved. All the others leave it out.", "The hull is built from a list of measured and predicted phases of these elements, in the same method. Most of those were relaxed by a learned potential and then loosely by DFT, which in a few left the potential's cell as it was.", "In our tests the cohesive energies of 22 transition metals missed by 0.4 eV per atom on average, and a compound carries its elements' errors in proportion.", "The states at the Fermi level are averaged over about 0.1 eV.", "A label such as Pd1 counts that element's sites, in the structure's order.", "The formation energy is relative to ω-Ti (lower in r²SCAN than its usual form), fcc Pd (ferromagnetic in r²SCAN, unlike the real metal; the moments lower that metal by about 10 meV per Pd atom) and fcc Au.", "Our list of phases has no other structure of this formula, so none was compared."], "values": {"formation_energy_eV_per_atom": -0.535, "energy_above_hull_meV_per_atom": 56, "cohesive_energy_eV_per_atom": 4.69, "band_gap_eV": 0.0, "states_at_fermi_level_per_eV_per_atom": 0.75, "unenhanced_sommerfeld_coefficient_mJ_per_K2_per_mol_of_atoms": 1.76, "density_g_per_cm3": 11.34, "volume_Å3_per_atom": 15.15, "magnetic_order": "none", "formation_energy_with_spin_orbit_eV_per_atom": -0.539, "band_gap_with_spin_orbit_eV": 0.0, "states_at_fermi_level_with_spin_orbit_per_eV_per_atom": 0.76, "dimensions_of_bonding": 3, "is_polar": false, "nearest_neighbours_Å": {"Ti–Pd": 2.68, "Pd–Au": 2.75, "Pd–Pd": 2.77}, "neighbours": {"Ti": "10 Pd at 2.68 to 2.89 Å and 2 Au at 2.86 Å [cuboctahedron]", "Pd1": "3 Ti (1 at 2.73 and 2 at 2.76 Å), 1 Au at 2.75 Å and 8 Pd at 2.77 to 2.83 Å [cuboctahedron]", "Pd2": "5 Pd at 2.77 Å, 4 Ti (2 at 2.77, 1 at 2.86 and 1 at 2.89 Å) and 3 Au (2 at 2.78 and 1 at 2.80 Å) [cuboctahedron]", "Pd3": "3 Ti (2 at 2.68 and 1 at 2.69 Å) and 9 Pd (3 at 2.77, 3 at 2.78 and 3 at 2.80 Å) [cuboctahedron]", "Au": "8 Pd (2 at 2.75, 4 at 2.78 and 2 at 2.80 Å) and 4 Ti at 2.86 Å [cuboctahedron]"}, "shortest_distances_of_other_pairs_Å": {"Ti–Ti": 3.9, "Au–Au": 3.9}, "lowest_mixture_of_other_formulas": [{"formula": "TiPd3", "space_group": "P6_3/mmc", "share_of_atoms": 0.667, "formation_energy_eV_per_atom": -0.658, "structure_is_from": "the Materials Project"}, {"formula": "TiPd3Au2", "space_group": "Cmmm", "share_of_atoms": 0.333, "formation_energy_eV_per_atom": -0.456, "structure_is_from": "Alexandria"}], "energy_above_that_mixture_meV_per_atom": 56}, "structure": {"cell": {"a": 8.85, "b": 3.903, "c": 8.321, "beta": 108.44}, "sites": [["Ti", "4i", 0.3228, 0, 0.7641], ["Pd", "4i", 0.0023, 0, 0.3309], ["Pd", "4i", 0.3329, 0, 0.1113], ["Pd", "4i", 0.3331, 0, 0.4443], ["Au", "2a", 0, 0, 0]], "relaxed_in": "r²SCAN", "before_relaxation": {"source": "a calculated one from the Alexandria database", "space_group": "C2/m", "cell": {"a": 8.91, "b": 3.951, "c": 8.382, "beta": 108.4}, "sites": [["Ti", "4i", 0.3233, 0, 0.7646], ["Pd", "4i", 0.0022, 0, 0.3313], ["Pd", "4i", 0.3334, 0, 0.1112], ["Pd", "4i", 0.3329, 0, 0.4441], ["Au", "2a", 0, 0, 0]]}}, "notes_on_the_results": {"notes": ["No lower state came from starting with parallel or opposed spins."]}, "run_times": {"relaxation_and_ground_state": ["The learned potential PET-MAD, first guess at the structure, which DFT may not use (9 atoms): 17 s on 4 vCPUs (AMD EPYC).", "r²SCAN single point, 7 runs (9 atoms): from 8 s (240 k-points, light settings) to 26 s (240 k-points, spin-polarised, light settings) on 4 vCPUs (AMD EPYC), summing to 1.8 min.", "r²SCAN single point, 5 runs: from 10 s to 35 s (both of those: 18 atoms, 120 k-points, spin-polarised, light settings) on 16 vCPUs, summing to 2.0 min.", "r²SCAN relaxation (9 atoms, 288 k-points, 5 steps): 15 s on 16 vCPUs (Intel Xeon).", "r²SCAN single point with band energies (9 atoms, 320 k-points, bands at 432 k-points): 26 s on 16 vCPUs (Intel Xeon).", "r²SCAN single point with density of states (9 atoms, 144 k-points, 1,152-point k-mesh for the density of states): 18 s on 16 vCPUs (Intel Xeon).", "r²SCAN+SOC single point with density of states (9 atoms, 144 k-points, 1,152-point k-mesh for the density of states): 63 s on 16 vCPUs (Intel Xeon).", "Together these used 73 vCPU-minutes."]}}